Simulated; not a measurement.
{"formula": "Pd8Si2Te", "space_group": "C2/m", "property": "electric field gradients and quadrupole couplings", "method": {"name": "r²SCAN", "program": "our DFT code", "known_error": "In our tests on 74 crystals, 83 quadrupole couplings of various elements lay typically 10% from the measured ones, and within 25% four times in five, though small ones can be far off."}, "notes": ["The gradients are for atoms at rest. Vzz is the tensor's principal value of largest size. A coupling is the size of eQVzz/h, for the isotope's tabulated quadrupole moment Q (Stone, IAEA, INDC(NDS)-0833, 2021). A site's number counts its element's sites in the structure's order.", "Spin–orbit coupling is left out, which can move the gradients at and beside Te. In our tests it moved some heavy elements' by next to nothing, and Bi's in Bi₂Se₃ by over half."], "caution": "Some of these results are doubtful; see the notes after them.", "structure": {"cell": {"a": 15.013, "b": 3.898, "c": 6.204, "beta": 110.23}, "sites": [["Pd", "4i", 0.0953, 0, 0.4707], ["Pd", "4i", 0.1775, 0, 0.9564], ["Pd", "4i", 0.2966, 0, 0.682], ["Pd", "4i", 0.4607, 0, 0.2541], ["Si", "4i", 0.3114, 0, 0.3096], ["Te", "2a", 0, 0, 0]], "relaxed_in": "r²SCAN", "starting_structure": "a calculated one from the Alexandria database"}, "values": {"sites": {"Pd1": {"Vzz_1e21_V_per_m2": -2.85, "asymmetry": 0.85, "Vzz_axis": "at 71° to its shortest bond (to Si)", "isotope": "105Pd", "quadrupole_coupling_size_MHz": 45.4, "highest_NQR_line_MHz": 12.3}, "Pd2": {"Vzz_1e21_V_per_m2": -2.1, "asymmetry": 0.54, "Vzz_axis": "along b", "isotope": "105Pd", "quadrupole_coupling_size_MHz": 33.5, "highest_NQR_line_MHz": 9.57}, "Pd3": {"Vzz_1e21_V_per_m2": 1.43, "asymmetry": 0.2, "Vzz_axis": "along b", "isotope": "105Pd", "quadrupole_coupling_size_MHz": 22.8, "highest_NQR_line_MHz": 6.78}, "Pd4": {"Vzz_1e21_V_per_m2": 7.5, "asymmetry": 0.4, "Vzz_axis": "towards a neighbouring Si", "isotope": "105Pd", "quadrupole_coupling_size_MHz": 120, "highest_NQR_line_MHz": 34.9}, "Si": {"Vzz_1e21_V_per_m2": -0.84, "asymmetry": 0.36}, "Te": {"Vzz_1e21_V_per_m2": 6.57, "asymmetry": 0.39}}}, "ground_state": {"method": "r²SCAN", "program": "our DFT code", "energy_above_hull_meV_per_atom": 16, "magnetic_order": "none"}, "notes_on_the_results": {"notes": ["At Pd2, a coarser mesh of k-points changes the gradient by 5%.", "At Pd3, a coarser mesh of k-points changes the gradient by 6%.", "By Löwdin's projections, Pd1's d orbitals hold 9.37 electrons, and dxy + dx²−y² − (dxz + dyz)/2 − dz² is −0.09, with z along the axis of Vzz; Pd2's d orbitals hold 9.34 electrons, and dxy + dx²−y² − (dxz + dyz)/2 − dz² is −0.04, with z along the axis of Vzz; Pd4's d orbitals hold 9.37 electrons, and dxy + dx²−y² − (dxz + dyz)/2 − dz² is +0.14, with z along the axis of Vzz. These counts move charge from anions to cations, so they compare only between sites with like neighbours, and to about 0.03 electron. A positive imbalance makes Vzz more positive, but uneven p orbitals, which aren't counted, often outweigh it.", "The gradient at Pd1, Pd2, Pd3 and Pd4 is what is left of large parts that cancel. In our repeats of gradients over 0.3 × 10²¹ V/m² that passed our other checks, our DFT code's and VASP's sizes differed by over a quarter at 3 of 36 sites of Pd and 12 of 55 of Pt.", "At Si and Te, a coarser mesh of k-points may change the gradient by up to a quarter, or by 0.04 × 10²¹ V/m² where it is small.", "Where the asymmetry is near 1, Vzz's sign and axis say little."]}, "run_times": {"this_property": ["Our DFT code, r²SCAN single point with electric field gradients, 2 runs (11 atoms): 14 s (560 k-points) and 24 s (1,250 k-points) on 16 vCPUs (AMD EPYC).", "Our DFT code, r²SCAN single point (11 atoms, 560 k-points): 23 s on 16 vCPUs (AMD EPYC).", "Together these used 16 vCPU-minutes."]}}